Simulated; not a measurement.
{"formula": "KHgSbS3", "space_group": "C2/c", "property": "effective masses", "method": {"name": "r²SCAN+rVV10 without spin–orbit coupling or phonons, as the bare bands' conductivity masses, averaged over each edge's carriers at 300 K", "program": "The DFT code and BoltzTraP2 26.3.1", "known_error": "In our tests against HSE06 with spin–orbit coupling, r²SCAN's mean masses were 8% off for the electrons of 12 semiconductors and 13% off for the holes of nine, which were mostly too light."}, "notes": ["A carrier's mass is the harmonic mean over directions.", "The distance to the next band is the least at one k-point, among the states within 0.1 eV of the edge.", "Coordinates of k are in the reciprocal axes of the conventional cell.", "The remaining notes are on the crystal's structure and ground state.", "The gap in r²SCAN+rVV10 is typically 20 to 30% too narrow, by our tests."], "structure": {"cell": {"a": 9.018, "b": 8.582, "c": 16.936, "beta": 104.74}, "sites": [["K", "8f", 0.1791, 0.0677, 0.0798], ["Hg", "4e", 0, 0.3021, 0.25], ["Hg", "4e", 0, 0.8196, 0.25], ["Sb", "8f", 0.1696, 0.4175, 0.5942], ["S", "8f", 0.0287, 0.2255, 0.8972], ["S", "8f", 0.1092, 0.256, 0.3971], ["S", "8f", 0.2359, 0.4976, 0.7339]], "relaxed_in": "r²SCAN+rVV10", "starting_structure": "a measured one from the Crystallography Open Database"}, "values": {"electron_mass_mₑ": 0.6, "electron_masses_by_direction_mₑ": {"at 16° from the normal to the ab plane": 0.28, "at 16° from a": 0.86, "along b": 3.0}, "electron_density_of_states_mass_mₑ": 0.93, "effective_density_of_conduction_states_at_300_K_per_cm3": 2.3e+19, "conduction_bottom_at": "Γ", "distance_to_the_next_conduction_band_eV": 0.39, "hole_mass_mₑ": 1.4, "hole_masses_by_direction_mₑ": {"at 9° from a": 0.99, "at 9° from the normal to the ab plane": 1.4, "along b": 3.1}, "hole_density_of_states_mass_mₑ": 1.9, "effective_density_of_valence_states_at_300_K_per_cm3": 6.6e+19, "valence_top_at": "zone-boundary point k = (1, 0, 0)", "distance_to_the_next_valence_band_eV": 0.02}, "ground_state": {"method": "r²SCAN+rVV10", "program": "dft", "energy_above_hull_meV_per_atom": 1, "magnetic_order": "none"}, "run_times": {"this_property": ["r²SCAN+rVV10 single point with band energies, 6 runs (24 atoms, 18 k-points): from 14 s (bands at 41 k-points) to 54 s (bands at 320 k-points) on 16 vCPUs (AMD EPYC), summing to 3.8 min.", "r²SCAN+rVV10 single point with band energies (24 atoms, 18 k-points, bands at 1 k-point): 18 s on 4 vCPUs (AMD EPYC).", "BoltzTraP2, band interpolation and Boltzmann transport (24 atoms, 8 bands, 509 irreducible k-points): 31 s on 4 vCPUs (AMD EPYC).", "Together these used 64 vCPU-minutes."]}}